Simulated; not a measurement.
{"material": "amorphous B₂Hf₂O₇ on InP", "family": "amorphous insulators on silicon, germanium and other cubic channels", "design": {"channel": "InP", "host": "Hf", "guest": "B", "share": 0.5, "nitrogen": 0}, "what": "one periodic stack of amorphous B₂Hf₂O₇ and InP(001), with two interfaces", "formula": "Hf28In48B28O110P40", "method": "A stack is periodic, with two abrupt interfaces on InP(001), and has no native oxide, interlayer, hydrogen or fixed charge. Both of the channel's faces end in In. The insulator has just enough extra anions to take the electrons of the faces' cut bonds. The insulator was melted and quenched between the faces by the learned potential PET-MAD, with every mass set to 25 u, under restraints that keep the channel whole, its back bonds free of anions, the anions apart and the film unpolarised. Then r²SCAN relaxed it for up to about eight steps at one k-point, with the channel's inner planes held, and lined up the two sides by the potentials at their atoms. The insulator's edges are medians over 6 cells of the glass alone, which PET-MAD quenched and r²SCAN relaxed. They are from PBE0 with 1/ε∞ of exact exchange, in one snapshot of PET-MAD's zero-point and 300 K vibrations. The channel's edges are HSE06's at r²SCAN's lattice, with the valence edge raised as spin–orbit coupling raises r²SCAN's. The code is our DFT code, but for the channel's lattice and spin–orbit shift and the glass's ε∞, which are VASP's.", "check_against_measurements": {"summary": "This method failed its check, against internal photoemission from one group on 12 channels and photoemission from seven groups on silicon. Between channels, a change in the insulator's conduction edge over the channel's valence edge was 0.68 eV off (root mean square), where 0.5 was allowed and predicting no change gives 0.70. A change of insulator was 0.69 eV off for electrons, against 0.64, and 0.87 for holes, against 0.92. Without silica, both were about twice as far off as predicting no change. Against internal photoemission, the conduction edges of insulators other than silica lay 0.5 eV too low on silicon, on average, and 0.5 eV too high on germanium. Barriers for holes were 0.7 eV too high on average, and Al₂O₃'s and HfO₂'s on silicon 0.9 to 2.3 eV too high. Nine of the alloy channels weren't compared, SiGe among them. The channel's gap, which the barrier for electrons subtracts, is unchecked, as are the density, the permittivity and the bonds.", "properties": {}}, "caveats": ["The potential feels no long-range field, and it sets where the ions near the interface end up, and so the interface's dipole. Melting eight pairs again in r²SCAN moved their mean barriers by up to 0.7 eV, and the standard errors leave that out.", "A stack has a gap if r²SCAN gives it over 0.3 eV at its one k-point. The others are averaged in, and the mean is unsound if they are the majority.", "By our own rule, a cell is partly crystallised if its cations' strongest Bragg peak is over half a perfect crystal's. Glassy ones have 0.15 to 0.4 of it, and some lie between.", "The hybrid's gaps of these glasses can miss those of real films by about 2 eV either way. Silica's is 9.9 eV against a measured 8.9 (Afanas'ev and Stesmans, 2000)."], "this_stack": {"electron_barrier_ev": 3.447, "hole_barrier_ev": 2.546, "r2scan_gap_at_one_k_point_ev": 1.918}, "mean_of_all_stacks": {"electron_barrier_ev": 3.438, "hole_barrier_ev": 2.556, "percent_with_a_gap": 90.0}, "partly_crystallised": false, "strongest_bragg_peak_of_the_cations": 0.166, "mean_atom_of_the_channel_faces": {"bonds_to_insulator_anions": 2.5, "bonds_to_insulator_cations": 0.062, "bonds_along_the_face": 0.0, "share_with_under_four_bonds": 0.0}, "largest_force_left_ev_angstrom": 0.081, "quench_ps": 13.8, "structure_from_learned_potential": {"lattice_angstrom": [[11.81, 0.0, 0.0], [0.0, 11.81, 0.0], [0.0, 0.0, 33.356]], "sites_fractional": [["In", 0.0284, 0.014, 0.4406], ["In", 0.2719, 0.2606, 0.4443], ["In", 0.0031, 0.4927, 0.4382], ["In", 0.2606, 0.7443, 0.438], ["In", 0.5227, 0.0275, 0.4452], ["In", 0.7551, 0.2528, 0.4324], ["In", 0.4992, 0.5098, 0.4372], ["In", 0.7376, 0.7325, 0.4475], ["P", 0.1327, 0.366, 0.3978], ["P", 0.3892, 0.1338, 0.3984], ["P", 0.1318, 0.8741, 0.3969], ["P", 0.3803, 0.6281, 0.3915], ["P", 0.6263, 0.3825, 0.3959], ["P", 0.8838, 0.1173, 0.3972], ["P", 0.6317, 0.8783, 0.4029], ["P", 0.874, 0.628, 0.3999], ["In", 0.0041, 0.2498, 0.3536], ["In", 0.2564, 0.0065, 0.3552], ["In", 0.0009, 0.751, 0.3546], ["In", 0.2479, 0.4984, 0.3538], ["In", 0.5042, 0.2549, 0.3523], ["In", 0.7506, 0.9969, 0.3544], ["In", 0.5083, 0.7596, 0.3538], ["In", 0.7548, 0.5064, 0.3532], ["P", 0.125, 0.125, 0.3098], ["P", 0.375, 0.375, 0.3098], ["P", 0.125, 0.625, 0.3098], ["P", 0.375, 0.875, 0.3098], ["P", 0.625, 0.125, 0.3098], ["P", 0.875, 0.375, 0.3098], ["P", 0.625, 0.625, 0.3098], ["P", 0.875, 0.875, 0.3098], ["In", 0.0, 0.0, 0.2655], ["In", 0.25, 0.25, 0.2655], ["In", 0.0, 0.5, 0.2655], ["In", 0.25, 0.75, 0.2655], ["In", 0.5, 0.0, 0.2655], ["In", 0.75, 0.25, 0.2655], ["In", 0.5, 0.5, 0.2655], ["In", 0.75, 0.75, 0.2655], ["P", 0.125, 0.375, 0.2213], ["P", 0.375, 0.125, 0.2213], ["P", 0.125, 0.875, 0.2213], ["P", 0.375, 0.625, 0.2213], ["P", 0.625, 0.375, 0.2213], ["P", 0.875, 0.125, 0.2213], ["P", 0.625, 0.875, 0.2213], ["P", 0.875, 0.625, 0.2213], ["In", 0.0, 0.25, 0.177], ["In", 0.25, 0.0, 0.177], ["In", 0.0, 0.75, 0.177], ["In", 0.25, 0.5, 0.177], ["In", 0.5, 0.25, 0.177], ["In", 0.75, 0.0, 0.177], ["In", 0.5, 0.75, 0.177], ["In", 0.75, 0.5, 0.177], ["P", 0.125, 0.125, 0.1328], ["P", 0.375, 0.375, 0.1328], ["P", 0.125, 0.625, 0.1328], ["P", 0.375, 0.875, 0.1328], ["P", 0.625, 0.125, 0.1328], ["P", 0.875, 0.375, 0.1328], ["P", 0.625, 0.625, 0.1328], ["P", 0.875, 0.875, 0.1328], ["In", 0.0023, 0.9969, 0.089], ["In", 0.2489, 0.2532, 0.0916], ["In", 0.0045, 0.4976, 0.0899], ["In", 0.2489, 0.7493, 0.0877], ["In", 0.5016, 0.9974, 0.0913], ["In", 0.7481, 0.2556, 0.0887], ["In", 0.498, 0.5057, 0.0857], ["In", 0.7512, 0.7465, 0.0892], ["P", 0.15, 0.3948, 0.049], ["P", 0.3704, 0.1205, 0.0516], ["P", 0.1222, 0.8712, 0.0424], ["P", 0.3688, 0.629, 0.04], ["P", 0.6342, 0.3849, 0.0395], ["P", 0.8864, 0.1364, 0.0479], ["P", 0.6256, 0.8747, 0.0475], ["P", 0.8757, 0.6193, 0.0464], ["In", 0.0276, 0.2626, 0.0105], ["In", 0.2368, 0.017, 0.0046], ["In", 0.0021, 0.7336, 0.0006], ["In", 0.2525, 0.5137, 0.9865], ["In", 0.5057, 0.2342, 0.0114], ["In", 0.7537, 0.0096, 0.0123], ["In", 0.4842, 0.7767, 0.0023], ["In", 0.7974, 0.4758, 0.9958], ["O", 0.104, 0.7772, 0.7243], ["O", 0.6768, 0.9891, 0.7364], ["O", 0.1004, 0.9947, 0.75], ["B", 0.7028, 0.4362, 0.5435], ["O", 0.2583, 0.4572, 0.5231], ["B", 0.1256, 0.2987, 0.7519], ["O", 0.9284, 0.746, 0.643], ["O", 0.8115, 0.181, 0.5749], ["O", 0.3689, 0.9003, 0.9782], ["B", 0.6796, 0.8777, 0.7197], ["Hf", 0.4989, 0.6729, 0.7438], ["O", 0.4328, 0.2468, 0.7364], ["O", 0.6401, 0.4287, 0.7774], ["B", 0.5152, 0.5456, 0.66], ["O", 0.6587, 0.9229, 0.5853], ["B", 0.9533, 0.7976, 0.6073], ["O", 0.3569, 0.7491, 0.7574], ["O", 0.4092, 0.5732, 0.4997], ["O", 0.6201, 0.8405, 0.5029], ["O", 0.3951, 0.8396, 0.5365], ["O", 0.5353, 0.0826, 0.6819], ["O", 0.7762, 0.2587, 0.9337], ["O", 0.5953, 0.6573, 0.5599], ["O", 0.9024, 0.0239, 0.5985], ["O", 0.0195, 0.3969, 0.6466], ["O", 0.9237, 0.2742, 0.8305], ["O", 0.3528, 0.8565, 0.6056], ["O", 0.352, 0.3048, 0.9002], ["O", 0.1501, 0.5959, 0.4476], ["B", 0.4339, 0.2814, 0.9285], ["Hf", 0.0823, 0.3454, 0.847], ["O", 0.0912, 0.2664, 0.7896], ["O", 0.4759, 0.8933, 0.8443], ["O", 0.8261, 0.8274, 0.9144], ["O", 0.2397, 0.8389, 0.8159], ["B", 0.998, 0.9863, 0.7671], ["B", 0.8817, 0.6288, 0.82], ["O", 0.2035, 0.9174, 0.6504], ["O", 0.3874, 0.2778, 0.9668], ["O", 0.8733, 0.6611, 0.7155], ["Hf", 0.3154, 0.471, 0.8741], ["O", 0.0435, 0.2625, 0.7247], ["O", 0.2127, 0.3645, 0.7427], ["Hf", 0.23, 0.8718, 0.7601], ["O", 0.9878, 0.5808, 0.5886], ["O", 0.9395, 0.3857, 0.979], ["Hf", 0.2706, 0.4816, 0.7806], ["O", 0.8843, 0.1239, 0.7164], ["O", 0.3947, 0.7184, 0.8871], ["Hf", 0.0557, 0.1197, 0.6898], ["O", 0.1396, 0.6011, 0.7558], ["O", 0.0192, 0.599, 0.4985], ["O", 0.17, 0.7448, 0.4934], ["O", 0.7092, 0.4107, 0.8604], ["O", 0.6454, 0.1455, 0.4674], ["Hf", 0.3728, 0.1061, 0.7142], ["O", 0.055, 0.8568, 0.6061], ["O", 0.8862, 0.7847, 0.5734], ["Hf", 0.6257, 0.5314, 0.8309], ["B", 0.0916, 0.9058, 0.6408], ["O", 0.6202, 0.117, 0.9887], ["Hf", 0.7882, 0.0127, 0.7827], ["B", 0.3307, 0.8906, 0.5674], ["O", 0.7201, 0.5328, 0.7272], ["O", 0.1697, 0.1107, 0.4537], ["O", 0.4961, 0.6294, 0.6871], ["B", 0.0753, 0.3109, 0.6288], ["O", 0.9506, 0.3953, 0.8902], ["O", 0.7235, 0.9577, 0.8328], ["O", 0.2721, 0.2281, 0.5094], ["O", 0.6285, 0.4629, 0.5738], ["B", 0.3425, 0.4779, 0.4972], ["O", 0.2214, 0.1328, 0.6947], ["B", 0.3726, 0.9644, 0.9432], ["B", 0.7419, 0.4503, 0.7564], ["O", 0.1488, 0.4749, 0.8888], ["Hf", 0.7065, 0.1731, 0.5241], ["Hf", 0.9221, 0.8139, 0.7006], ["O", 0.0428, 0.9928, 0.5036], ["O", 0.1006, 0.609, 0.685], ["O", 0.2653, 0.3733, 0.8277], ["Hf", 0.7504, 0.8662, 0.5393], ["Hf", 0.8151, 0.2997, 0.8761], ["O", 0.821, 0.532, 0.6652], ["Hf", 0.5178, 0.7039, 0.5106], ["O", 0.1579, 0.3716, 0.9581], ["O", 0.4885, 0.4965, 0.8687], ["O", 0.8403, 0.3941, 0.76], ["B", 0.4996, 0.9452, 0.878], ["O", 0.1542, 0.3351, 0.5997], ["Hf", 0.9135, 0.2432, 0.7703], ["Hf", 0.2202, 0.2225, 0.9345], ["O", 0.5397, 0.2466, 0.9212], ["O", 0.0975, 0.6077, 0.9691], ["O", 0.0859, 0.4874, 0.8075], ["Hf", 0.9038, 0.6258, 0.5405], ["B", 0.1152, 0.6623, 0.7196], ["O", 0.4242, 0.5016, 0.7544], ["B", 0.8045, 0.5756, 0.702], ["B", 0.5879, 0.5659, 0.586], ["B", 0.4885, 0.0261, 0.6507], ["O", 0.3438, 0.99, 0.7528], ["O", 0.5944, 0.0189, 0.8836], ["O", 0.5107, 0.0336, 0.612], ["O", 0.3032, 0.591, 0.8281], ["B", 0.3898, 0.8869, 0.4975], ["O", 0.7653, 0.8656, 0.6926], ["O", 0.5355, 0.5808, 0.6213], ["O", 0.8872, 0.864, 0.9818], ["O", 0.8217, 0.7411, 0.5027], ["O", 0.758, 0.1704, 0.7802], ["O", 0.1306, 0.147, 0.9806], ["O", 0.1296, 0.2267, 0.8869], ["B", 0.0562, 0.5779, 0.7862], ["O", 0.6837, 0.3384, 0.5226], ["O", 0.794, 0.504, 0.5354], ["O", 0.4439, 0.9346, 0.9138], ["O", 0.0285, 0.3557, 0.507], ["O", 0.8868, 0.2077, 0.5028], ["O", 0.7621, 0.1167, 0.641], ["O", 0.9636, 0.6424, 0.7903], ["O", 0.7698, 0.9942, 0.9489], ["O", 0.4125, 0.8078, 0.4688], ["Hf", 0.1643, 0.3277, 0.5417], ["O", 0.018, 0.948, 0.6696], ["B", 0.8234, 0.106, 0.6072], ["O", 0.3751, 0.9979, 0.4892], ["B", 0.8309, 0.8937, 0.9474], ["O", 0.9173, 0.9035, 0.7563], ["B", 0.5897, 0.0135, 0.5829], ["O", 0.0493, 0.2006, 0.6393], ["O", 0.6503, 0.637, 0.8833], ["B", 0.6911, 0.0339, 0.8599], ["O", 0.8632, 0.5704, 0.9445], ["O", 0.5712, 0.6857, 0.9613], ["Hf", 0.5329, 0.3739, 0.7266], ["O", 0.7469, 0.1299, 0.8715], ["O", 0.3014, 0.0569, 0.9425], ["O", 0.6645, 0.2782, 0.7095], ["O", 0.3716, 0.4066, 0.4651], ["O", 0.7734, 0.6032, 0.8115], ["O", 0.5265, 0.6624, 0.8051], ["O", 0.3606, 0.526, 0.9358], ["Hf", 0.7186, 0.1304, 0.6975], ["Hf", 0.6669, 0.1389, 0.931], ["O", 0.6071, 0.626, 0.4668], ["O", 0.0996, 0.1608, 0.5491], ["O", 0.9534, 0.0648, 0.7929], ["O", 0.8035, 0.0113, 0.5189], ["B", 0.1153, 0.6506, 0.4825], ["B", 0.3117, 0.9139, 0.6378], ["Hf", 0.2056, 0.0695, 0.5122], ["Hf", 0.3825, 0.7508, 0.8288], ["Hf", 0.9496, 0.0834, 0.5444], ["B", 0.9332, 0.3097, 0.491], ["O", 0.9154, 0.6472, 0.859], ["O", 0.3861, 0.9735, 0.6626], ["O", 0.6095, 0.7986, 0.7335], ["O", 0.5125, 0.4356, 0.6723], ["Hf", 0.8049, 0.6685, 0.9013], ["O", 0.5887, 0.0881, 0.5516], ["Hf", 0.9788, 0.5557, 0.6464], ["O", 0.8828, 0.3635, 0.459], ["Hf", 0.0296, 0.4743, 0.9354], ["Hf", 0.4953, 0.6193, 0.9145], ["O", 0.2568, 0.9709, 0.5579]]}, "structure_after_r2scan": {"lattice_angstrom": [[11.81, 0.0, 0.0], [0.0, 11.81, 0.0], [0.0, 0.0, 33.356]], "sites_fractional": [["In", 0.0198, 0.0091, 0.4401], ["In", 0.2628, 0.2584, 0.4442], ["In", 0.9959, 0.4896, 0.4403], ["In", 0.253, 0.7385, 0.4391], ["In", 0.5124, 0.0241, 0.4454], ["In", 0.746, 0.2497, 0.4323], ["In", 0.4913, 0.5058, 0.4368], ["In", 0.7277, 0.7274, 0.4478], ["P", 0.1255, 0.366, 0.3982], ["P", 0.3828, 0.1323, 0.3986], ["P", 0.128, 0.8707, 0.3973], ["P", 0.3747, 0.6269, 0.3914], ["P", 0.621, 0.3813, 0.3955], ["P", 0.8775, 0.1163, 0.3973], ["P", 0.626, 0.8772, 0.4037], ["P", 0.8694, 0.6262, 0.4008], ["In", 0.0007, 0.2471, 0.3537], ["In", 0.2527, 0.0032, 0.3554], ["In", 0.9975, 0.7476, 0.3549], ["In", 0.2444, 0.4954, 0.3538], ["In", 0.5007, 0.2514, 0.3523], ["In", 0.7468, 0.9938, 0.3544], ["In", 0.5054, 0.757, 0.3541], ["In", 0.753, 0.5045, 0.3534], ["P", 0.125, 0.125, 0.3098], ["P", 0.375, 0.375, 0.3098], ["P", 0.125, 0.625, 0.3098], ["P", 0.375, 0.875, 0.3098], ["P", 0.625, 0.125, 0.3098], ["P", 0.875, 0.375, 0.3098], ["P", 0.625, 0.625, 0.3098], ["P", 0.875, 0.875, 0.3098], ["In", 0.0, 0.0, 0.2655], ["In", 0.25, 0.25, 0.2655], ["In", 0.0, 0.5, 0.2655], ["In", 0.25, 0.75, 0.2655], ["In", 0.5, 0.0, 0.2655], ["In", 0.75, 0.25, 0.2655], ["In", 0.5, 0.5, 0.2655], ["In", 0.75, 0.75, 0.2655], ["P", 0.125, 0.375, 0.2213], ["P", 0.375, 0.125, 0.2213], ["P", 0.125, 0.875, 0.2213], ["P", 0.375, 0.625, 0.2213], ["P", 0.625, 0.375, 0.2213], ["P", 0.875, 0.125, 0.2213], ["P", 0.625, 0.875, 0.2213], ["P", 0.875, 0.625, 0.2213], ["In", 0.0, 0.25, 0.177], ["In", 0.25, 0.0, 0.177], ["In", 0.0, 0.75, 0.177], ["In", 0.25, 0.5, 0.177], ["In", 0.5, 0.25, 0.177], ["In", 0.75, 0.0, 0.177], ["In", 0.5, 0.75, 0.177], ["In", 0.75, 0.5, 0.177], ["P", 0.125, 0.125, 0.1328], ["P", 0.375, 0.375, 0.1328], ["P", 0.125, 0.625, 0.1328], ["P", 0.375, 0.875, 0.1328], ["P", 0.625, 0.125, 0.1328], ["P", 0.875, 0.375, 0.1328], ["P", 0.625, 0.625, 0.1328], ["P", 0.875, 0.875, 0.1328], ["In", 0.999, 0.9987, 0.0882], ["In", 0.2491, 0.2536, 0.0911], ["In", 0.0023, 0.5, 0.089], ["In", 0.246, 0.75, 0.0874], ["In", 0.502, 0.9973, 0.0906], ["In", 0.7478, 0.2538, 0.0875], ["In", 0.4962, 0.5054, 0.0854], ["In", 0.7501, 0.7472, 0.0889], ["P", 0.1448, 0.3914, 0.0478], ["P", 0.3672, 0.1181, 0.0508], ["P", 0.1143, 0.868, 0.0414], ["P", 0.36, 0.6232, 0.0404], ["P", 0.6285, 0.3817, 0.0385], ["P", 0.8806, 0.1313, 0.0446], ["P", 0.6249, 0.874, 0.046], ["P", 0.8703, 0.6184, 0.0449], ["In", 0.0226, 0.2599, 0.0081], ["In", 0.2314, 0.0138, 0.0047], ["In", 0.9923, 0.733, 0.9977], ["In", 0.2383, 0.5054, 0.9862], ["In", 0.5016, 0.2296, 0.009], ["In", 0.7538, 0.0005, 0.0061], ["In", 0.4763, 0.773, 0.0051], ["In", 0.7872, 0.4763, 0.995], ["O", 0.0868, 0.7684, 0.7248], ["O", 0.6672, 0.9774, 0.7285], ["O", 0.0801, 0.9894, 0.7499], ["B", 0.6885, 0.4309, 0.5456], ["O", 0.2422, 0.4568, 0.5206], ["B", 0.112, 0.287, 0.7525], ["O", 0.9147, 0.7403, 0.6423], ["O", 0.7943, 0.1768, 0.5749], ["O", 0.3619, 0.8976, 0.98], ["B", 0.659, 0.8609, 0.7176], ["Hf", 0.4711, 0.6681, 0.7428], ["O", 0.4243, 0.2381, 0.7403], ["O", 0.63, 0.438, 0.7785], ["B", 0.4845, 0.528, 0.6603], ["O", 0.6455, 0.9181, 0.5851], ["B", 0.9391, 0.792, 0.6068], ["O", 0.3266, 0.7394, 0.7541], ["O", 0.3863, 0.5792, 0.4956], ["O", 0.6072, 0.835, 0.5048], ["O", 0.379, 0.8399, 0.5371], ["O", 0.5194, 0.0878, 0.6812], ["O", 0.7703, 0.2435, 0.9298], ["O", 0.5594, 0.6387, 0.5602], ["O", 0.8875, 0.0206, 0.5978], ["O", 0.0117, 0.3943, 0.6484], ["O", 0.9005, 0.2713, 0.8283], ["O", 0.3331, 0.8593, 0.6064], ["O", 0.3435, 0.2998, 0.8992], ["O", 0.1412, 0.5932, 0.4496], ["B", 0.4238, 0.2794, 0.9284], ["Hf", 0.0679, 0.3331, 0.8466], ["O", 0.0755, 0.2524, 0.7897], ["O", 0.4502, 0.8894, 0.845], ["O", 0.809, 0.7998, 0.9111], ["O", 0.2194, 0.8342, 0.8157], ["B", 0.976, 0.9807, 0.7656], ["B", 0.8789, 0.6258, 0.8234], ["O", 0.1823, 0.9359, 0.6477], ["O", 0.3761, 0.2743, 0.9664], ["O", 0.8888, 0.6313, 0.7091], ["Hf", 0.2991, 0.4647, 0.8737], ["O", 0.0287, 0.257, 0.7246], ["O", 0.2011, 0.3509, 0.7438], ["Hf", 0.2099, 0.8675, 0.7601], ["O", 0.9749, 0.5773, 0.5896], ["O", 0.929, 0.3839, 0.9792], ["Hf", 0.2521, 0.4737, 0.7805], ["O", 0.8722, 0.1228, 0.7127], ["O", 0.3667, 0.7113, 0.8877], ["Hf", 0.0411, 0.115, 0.6889], ["O", 0.12, 0.5879, 0.7534], ["O", 0.0082, 0.5988, 0.4999], ["O", 0.1594, 0.7448, 0.4942], ["O", 0.716, 0.4473, 0.8667], ["O", 0.6349, 0.144, 0.4668], ["Hf", 0.3574, 0.1031, 0.7153], ["O", 0.0401, 0.852, 0.6055], ["O", 0.8712, 0.7793, 0.5735], ["Hf", 0.6058, 0.5419, 0.8319], ["B", 0.0723, 0.9058, 0.6397], ["O", 0.6148, 0.1104, 0.9858], ["Hf", 0.7647, 0.0047, 0.7781], ["B", 0.3135, 0.8906, 0.5674], ["O", 0.716, 0.5338, 0.7267], ["O", 0.159, 0.1092, 0.4533], ["O", 0.4799, 0.6141, 0.6876], ["B", 0.0647, 0.3092, 0.629], ["O", 0.9424, 0.3736, 0.891], ["O", 0.6853, 0.9695, 0.8273], ["O", 0.2605, 0.2279, 0.5096], ["O", 0.6164, 0.4529, 0.5772], ["B", 0.3264, 0.4794, 0.4948], ["O", 0.2056, 0.1337, 0.6982], ["B", 0.3683, 0.9572, 0.9442], ["B", 0.7299, 0.4505, 0.7556], ["O", 0.133, 0.4658, 0.887], ["Hf", 0.6909, 0.1709, 0.5239], ["Hf", 0.9114, 0.7992, 0.7005], ["O", 0.0294, 0.9926, 0.5034], ["O", 0.1022, 0.6082, 0.6815], ["O", 0.2498, 0.3661, 0.8274], ["Hf", 0.7398, 0.8651, 0.5392], ["Hf", 0.7963, 0.3055, 0.8744], ["O", 0.8031, 0.5183, 0.6613], ["Hf", 0.5019, 0.7001, 0.5103], ["O", 0.1418, 0.3611, 0.9557], ["O", 0.4743, 0.4932, 0.8674], ["O", 0.8255, 0.3899, 0.7598], ["B", 0.4804, 0.9417, 0.8782], ["O", 0.1399, 0.3349, 0.5989], ["Hf", 0.8968, 0.2375, 0.7682], ["Hf", 0.2116, 0.214, 0.9328], ["O", 0.5325, 0.2499, 0.9225], ["O", 0.0846, 0.6024, 0.9674], ["O", 0.068, 0.4752, 0.8053], ["Hf", 0.8904, 0.6208, 0.5414], ["B", 0.1044, 0.6542, 0.7178], ["O", 0.4076, 0.4956, 0.7556], ["B", 0.7987, 0.5604, 0.6985], ["B", 0.5588, 0.5493, 0.587], ["B", 0.4724, 0.0323, 0.6499], ["O", 0.3278, 0.9812, 0.7515], ["O", 0.5637, 0.029, 0.8798], ["O", 0.4993, 0.0319, 0.6116], ["O", 0.2845, 0.584, 0.8273], ["B", 0.3771, 0.888, 0.4982], ["O", 0.7484, 0.8219, 0.6962], ["O", 0.4972, 0.5585, 0.6208], ["O", 0.8732, 0.8587, 0.9763], ["O", 0.8082, 0.7359, 0.5034], ["O", 0.7352, 0.1616, 0.7693], ["O", 0.1246, 0.1395, 0.9794], ["O", 0.1232, 0.2142, 0.8844], ["B", 0.038, 0.5658, 0.784], ["O", 0.6674, 0.3364, 0.523], ["O", 0.7793, 0.4994, 0.5377], ["O", 0.442, 0.9198, 0.9162], ["O", 0.0161, 0.356, 0.5054], ["O", 0.8719, 0.209, 0.5032], ["O", 0.7469, 0.1113, 0.6412], ["O", 0.9451, 0.6312, 0.7891], ["O", 0.7509, 0.9778, 0.941], ["O", 0.4014, 0.8102, 0.4692], ["Hf", 0.1512, 0.3277, 0.5409], ["O", 0.9983, 0.9382, 0.6698], ["B", 0.8075, 0.1019, 0.6072], ["O", 0.3629, 0.999, 0.4898], ["B", 0.813, 0.8764, 0.9411], ["O", 0.898, 0.8964, 0.7544], ["B", 0.5763, 0.0087, 0.5822], ["O", 0.0395, 0.1978, 0.6389], ["O", 0.619, 0.6493, 0.8821], ["B", 0.6539, 0.049, 0.8535], ["O", 0.8435, 0.5567, 0.9402], ["O", 0.5492, 0.6741, 0.9631], ["Hf", 0.5142, 0.3694, 0.728], ["O", 0.7081, 0.1472, 0.8631], ["O", 0.2993, 0.0505, 0.9409], ["O", 0.6504, 0.2871, 0.7077], ["O", 0.3625, 0.4047, 0.4646], ["O", 0.7626, 0.6314, 0.8223], ["O", 0.5051, 0.6641, 0.8041], ["O", 0.3428, 0.5172, 0.9348], ["Hf", 0.7021, 0.1361, 0.6975], ["Hf", 0.6536, 0.1314, 0.9278], ["O", 0.5955, 0.6226, 0.4672], ["O", 0.0846, 0.1626, 0.5479], ["O", 0.9274, 0.0598, 0.7907], ["O", 0.791, 0.0094, 0.5177], ["B", 0.1053, 0.6495, 0.4841], ["B", 0.2915, 0.9245, 0.6365], ["Hf", 0.1928, 0.0703, 0.5118], ["Hf", 0.3594, 0.7457, 0.8301], ["Hf", 0.9357, 0.0836, 0.5437], ["B", 0.9191, 0.3097, 0.4907], ["O", 0.9267, 0.622, 0.8607], ["O", 0.3662, 0.9849, 0.661], ["O", 0.5742, 0.7994, 0.7324], ["O", 0.4745, 0.4192, 0.6736], ["Hf", 0.7859, 0.643, 0.8932], ["O", 0.5743, 0.081, 0.5501], ["Hf", 0.9673, 0.5526, 0.6478], ["O", 0.8691, 0.3632, 0.4586], ["Hf", 0.0148, 0.4695, 0.9338], ["Hf", 0.4752, 0.6185, 0.9151], ["O", 0.2396, 0.9709, 0.5579]]}, "definitions": "The barrier for holes is the channel's valence edge less the insulator's, and that for electrons is the insulator's conduction edge less the channel's. By our own rule, the glass's valence edge passes over one filled level for every 20 anions, which in oxides usually puts it 0.2 to 0.7 eV under the highest, and with nitrogen can put it further. Its conduction edge passes over up to as many empty levels that are spread over fewer than ten atoms.", "run_times": ["r²SCAN and HSE06 on the channel's crystal in our DFT code (8 atoms): 28 s on 16 vCPUs (AMD EPYC).", "melt, quench and vibrations of the glass with PET-MAD, 6 runs (110 atoms): 899 to 1,088 s each on 4 vCPUs (Intel Xeon).", "r²SCAN relaxation of the glass in our DFT code, 6 runs (110 atoms): 247 to 1,365 s each on 16 vCPUs (AMD EPYC, Intel Xeon).", "levels of the glass in our DFT code, once with HSE06 and twice with dielectric-dependent PBE0, 6 runs (110 atoms): 320 to 625 s each on 16 vCPUs (AMD EPYC, Intel Xeon).", "melt and quench of the insulator on the channel with PET-MAD, 10 runs (254 atoms): 606 to 1,537 s each on 16 vCPUs (AMD EPYC, Intel Xeon).", "r²SCAN relaxation of the stack in our DFT code, 10 runs (254 atoms): 384 to 1,019 s each on 16 vCPUs (Intel Xeon)."]}